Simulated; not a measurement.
{"formula": "BiRhS", "space_group": "P2_13", "property": "point defect", "of": {"defect": "S vacancy"}, "method": {"name": "r²SCAN supercell at one k-point, searched from several starting structures in PBEsol, corrected for its size, and set against HSE06's band edges", "program": "VASP 6.6.1, with our DFT code for the band edges and the permittivity, and pydefect 0.10.1 for the correction", "known_error": "Seven anion vacancies' levels were 0.6 eV from measured ones on average; formation energies were 0.5 eV off for Schottky and Frenkel pairs, nearly all in halides, and a like calculation of neutral oxygen vacancies was 0.8 eV off."}, "notes": ["The remaining notes are on the crystal's structure and ground state.", "Without spin–orbit coupling, the gap in r²SCAN of a compound of Pb, Bi or Po can be far wider than the real one, as it is in PbTe and Bi₂Te₃.", "With spin–orbit coupling a gap in r²SCAN is usually too narrow, so it needn't be nearer the real one than the gap without."], "structure": {"cell": {"a": 6.183}, "sites": [["Bi", "4a", 0.3723, 0.3723, 0.3723], ["Rh", "4a", 0.0205, 0.0205, 0.0205], ["S", "4a", 0.6185, 0.6185, 0.6185]], "relaxed_in": "r²SCAN", "starting_structure": "a calculated one from the Materials Project"}, "values": {"host_band_gap_eV": 0.94, "stable_charges": [0], "transition_levels": [], "formation_energy_with_fermi_level_at_valence_band_top_eV": {"0": 1.69}, "formation_energy_with_fermi_level_in_mid_gap_eV": 1.69, "growth_for_these_energies": {"favours_the_defect": "most", "chemical_potentials_from_elements_at_0_K_eV": {"S": -1.1}, "in_equilibrium_with": ["solid RhBi from the Materials Project"]}, "opposite_growth": {"chemical_potentials_from_elements_at_0_K_eV": {"S": -0.57}, "in_equilibrium_with": ["solid Bi₂S₃ from the Materials Project", "solid Rh₂S₃ from the Materials Project"], "adds_to_formation_energy_eV": 0.53}}, "ground_state": {"method": "r²SCAN", "program": "our DFT code", "energy_above_hull_meV_per_atom": 0, "magnetic_order": "none"}, "notes_on_the_results": {"notes": ["Charges from +2 to −2 were calculated, in a supercell of 48 atoms whose images lie 10.7 Å apart. There, at one mean-value k-point, away from Γ, VASP relaxed 13 defect structures with PBEsol, and then, with r²SCAN, the best at each charge that the defect held. A relaxation stops, often at its first step in the second functional, once it is predicted to gain under 4 meV more in the first or 8 meV in the second, and that gain is counted. One that runs out of steps may have up to 50 meV left. The size correction (after Kumagai and Oba) uses a static permittivity of 32.", "Aligned by the mean electrostatic potential, HSE06's valence-band top lies 0.30 eV below r²SCAN's, and its conduction-band bottom 0.05 eV above r²SCAN's, whose gap is 0.60 eV with the supercell's settings. These values leave out spin–orbit coupling, which narrows the ground state's gap by 0.14 eV. Unless it is said below, a deep level stays put while those edges move, so its depth changes by that edge's shift.", "The defect is neutral at every Fermi level, with no level in the gap.", "At a charge of 0, its 3 nearest Rh (at first 2.47 Å away) move about 0.05 Å outwards, and its nearest Bi (at first 2.64 Å away) moves about 0.55 Å inwards."]}, "run_times": {"this_property": ["Our DFT code, HSE06 single point with band energies (12 atoms, 54 k-points, bands at 4 k-points): 71 s on 16 vCPUs (AMD EPYC).", "Our DFT code, HSE06 single point (12 atoms, 54 k-points): 29 s on 16 vCPUs (AMD EPYC).", "Our DFT code, r²SCAN single point with band energies (12 atoms, 5×5×5 k-mesh, bands at 4 k-points): 12 s on 4 vCPUs (AMD EPYC).", "Our DFT code, r²SCAN DFPT Γ-point phonons, permittivity and Born charges with their ground state (12 atoms, 5×5×5 k-mesh, further k-points of its own for the field's response): 50 s on 16 vCPUs (AMD EPYC).", "pydefect, finite-size charge corrections, 10 runs: 1 to 3 s each on 4 vCPUs (AMD EPYC), summing to 20 s.", "Its runs, timed or not, include those on the perfect crystal, and any on an element, but not those behind its hull of competing phases."]}}